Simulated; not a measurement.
{"formula": "Sn2TeSe3", "space_group": "Pm", "property": "effective masses", "method": {"name": "r²SCAN+rVV10 without spin–orbit coupling or phonons, as the bare bands' conductivity masses, averaged over each edge's carriers at 300 K", "program": "The DFT code and BoltzTraP2 26.3.1"}, "notes": ["The layers lie in the bc plane.", "A carrier's mass is the harmonic mean over directions.", "The distance to the next band is the least at one k-point, among the states within 0.1 eV of the edge.", "Spin–orbit coupling on its heavy atoms can change the masses markedly.", "Coordinates of k are in the reciprocal axes of the conventional cell."], "caution": "Some of these results are doubtful; see the notes after them.", "values": {"electron_mass_mₑ": 0.39, "electron_masses_by_direction_mₑ": {"along c": 0.26, "along a": 0.5, "along b": 0.55}, "electron_mass_within_layers_mₑ": 0.35, "electron_density_of_states_mass_mₑ": 0.73, "effective_density_of_conduction_states_at_300_K_per_cm3": 1.6e+19, "conduction_bottom_at": "near k = (0.34, 0.5, 0.48)", "distance_to_the_next_conduction_band_eV": 0.21, "hole_mass_mₑ": 0.44, "hole_masses_by_direction_mₑ": {"along b": 0.17, "at 16° from the normal to the bc plane": 1.4, "at 16° from c": 8.3}, "hole_mass_within_layers_mₑ": 0.33, "hole_density_of_states_mass_mₑ": 1.4, "effective_density_of_valence_states_at_300_K_per_cm3": 4e+19, "valence_top_at": "zone-boundary point k = (0, 0, 0.5)", "distance_to_the_next_valence_band_eV": 0.37}, "structure": {"cell": {"a": 6.366, "b": 3.909, "c": 6.744, "beta": 90.17}, "sites": [["Sn", "1a", 0, 0, 0], ["Sn", "1b", 0.0086, 0.5, 0.5063], ["Te", "1a", 0.7233, 0, 0.3393], ["Se", "1a", 0.2522, 0, 0.6741], ["Se", "1b", 0.2475, 0.5, 0.1677], ["Se", "1b", 0.7596, 0.5, 0.832]], "relaxed_in": "r²SCAN+rVV10", "starting_structure": "a calculated one from the Open Quantum Materials Database"}, "ground_state": {"method": "r²SCAN+rVV10", "program": "dft", "energy_above_hull_meV_per_atom": 31, "magnetic_order": "none"}, "notes_on_the_results": {"notes": ["The gap of these bands, 0.10 eV, is well under HSE06's with spin–orbit coupling, 0.35, so a light band's mass is probably too light.", "The remaining notes are on the crystal's structure and ground state.", "In r²SCAN+rVV10, a gap as narrow as this crystal's is often half the real one, or less."], "on_the_method": {"known_error": "These bands' gap is far from HSE06's, which our tests don't cover, and a light band's mass can then be off by a factor of two or more."}}, "run_times": {"this_property": ["r²SCAN+rVV10 single point with band energies, 2 runs (6 atoms, 144 k-points): 16 s (bands at 1 k-point) and 30 s (bands at 91 k-points) on 4 vCPUs (AMD EPYC).", "r²SCAN+rVV10 single point with band energies, 4 runs (6 atoms, 144 k-points): from 12 s (bands at 254 k-points) to 16 s (bands at 320 k-points) on 16 vCPUs (AMD EPYC), summing to 53 s.", "BoltzTraP2, band interpolation and Boltzmann transport (6 atoms, 4 bands, 588 irreducible k-points): 8 s on 4 vCPUs (AMD EPYC).", "Together these used 18 vCPU-minutes."]}}